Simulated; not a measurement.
{"formula": "Mo5Al22", "space_group": "Fdd2", "property": "surface energy and work function", "of": {"face": "(1 1 0)", "terminations": ["Mo (out of MoAl), with 2 Al (out of 5 Al) at 0.13 Å, 2 Al (out of MoAl3) at 0.55 Å, Mo (out of MoAl3) at 0.79 Å, 2 Al (out of 3 Al) at 1.03 Å, half a plane of Al at 1.38 Å, half a plane of Mo at 1.58 Å, 2 Al at 1.76 Å, 2 Al (out of 3 Al) at 2.12 Å and MoAl3 at 2.35 Å beneath it as cut", "Al (out of 3 Al), with half a plane of Mo at 0.53 Å, half a plane of Al at 0.72 Å, Al (out of 3 Al) at 1.07 Å, 3 Al (out of MoAl3) at 1.30 Å, MoAl (out of MoAl3) at 1.54 Å, Al at 1.79 Å, 3 Al (out of 5 Al) at 1.93 Å, Al (out of MoAl) at 2.14 Å and MoAl at 2.36 Å beneath it as cut"]}, "method": {"name": "r²SCAN on a slab", "program": "dft", "known_error": "In our r²SCAN tests, work functions were 0.2 eV too low on average and up to 0.7 (37 faces of 16 crystals), and five elements' mean surface energies within 21% of measurement; compounds' are untested."}, "notes": ["The surface stress is rough: in our test on one face of a metal, it went from 0.8 to 1.9 N/m with the mesh and the thickness.", "The cut isn't flat, but goes round some atoms.", "The cut breaks 31.0 Al–Al (2.63 to 3.10 Å) and 16.0 Mo–Al (2.62 to 2.84 Å) bonds per nm², for the two new faces together.", "The slab's two sides differ, so its energy and stress are their means, and any pair of numbers is in the order of the terminations.", "The slab is bare and stoichiometric. A learned potential (PET-OMat) chose its cut and starting positions, from which r²SCAN relaxed it, with its middle held. A reconstruction may have been missed, and no other thickness was tried."], "values": {"mean_surface_energy_J_per_m2": 1.84, "work_function_eV": [4.24, 4.32], "mean_tensile_surface_stress_averaged_over_directions_N_per_m": 3.1, "outer_atoms_move_out_from_slab_middle_A": [{"Mo": -0.18}, {"Al": -0.01}]}, "structure": {"cell": {"a": 9.146, "b": 73.176, "c": 4.901}, "sites": [["Mo", "8a", 0, 0, 0], ["Mo", "16b", 0.0327, 0.141, 0.7692], ["Mo", "16b", 0.1082, 0.3048, 0.7514], ["Al", "16b", 0.0032, 0.3415, 0.7565], ["Al", "16b", 0.0157, 0.1041, 0.8211], ["Al", "16b", 0.0221, 0.2411, 0.5784], ["Al", "16b", 0.0292, 0.4162, 0.8404], ["Al", "16b", 0.04, 0.0188, 0.4983], ["Al", "16b", 0.0409, 0.1221, 0.2988], ["Al", "16b", 0.0688, 0.3242, 0.2455], ["Al", "16b", 0.0727, 0.2222, 0.0924], ["Al", "16b", 0.0849, 0.4354, 0.328], ["Al", "16b", 0.1022, 0.0367, 0.0005], ["Al", "16b", 0.1203, 0.203, 0.5793]], "relaxed_in": "r²SCAN", "starting_structure": "a calculated one from the Materials Project", "slab": {"atoms": 162, "thickness_A": 13.6, "surface_cell": {"a": 4.9, "b": 36.87, "gamma": 90.0}}}, "ground_state": {"method": "r²SCAN", "program": "dft", "energy_above_hull_meV_per_atom": 7, "magnetic_order": "none"}, "notes_on_the_results": {"notes": ["Another cut of this face gives 1.82 J/m², as the mean of its two sides."]}, "run_times": {"this_property": ["The learned potential PET-OMat, first guess at the structure, which DFT may not use (54 atoms): 13 s on 4 vCPUs (AMD EPYC).", "The learned potential PET-OMat, screening and relaxations of candidate slabs, 6 runs: from 8 s (at most 112 atoms) to 6.7 min (at most 200 atoms, 9 faces) on 16 vCPUs, summing to 14 min.", "r²SCAN relaxation in a fixed cell, 2 runs (54 atoms, 56 k-points, cell with vacuum): 30 s (5 steps) and 36 s (6 steps) on one H100 GPU.", "r²SCAN relaxation in a fixed cell, 4 runs (162 atoms, 8 k-points, cell with vacuum): from 35 min to 75 min (both of those: 6 steps) on 16 vCPUs, summing to 4.0 h.", "r²SCAN single point, 4 runs (54 atoms): from 3.3 min (132 k-points, cell with vacuum) to 8.6 min (360 k-points) on 16 vCPUs, summing to 23 min.", "r²SCAN single point (54 atoms, 132 k-points, cell with vacuum): 15 s on one H100 GPU.", "r²SCAN single point, 4 runs (162 atoms, 24 k-points, cell with vacuum): 12 to 14 min each on 32 vCPUs, summing to 53 min.", "Together these used 102 vCPU-hours and 81 s of an H100.", "These runs were for 6 cuts of its faces together."]}}